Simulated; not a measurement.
{"formula": "UO2Cl2", "space_group": "Pnma", "property": "point defect", "of": {"defect": "F on O's site", "site": ["O", "4c", 0.2999, 0.25, 0.9449]}, "method": {"name": "r²SCAN supercell at one k-point, searched from several starting structures in PBEsol, corrected for its size, and set against HSE06's band edges", "program": "VASP 6.6.1, with our DFT code for the band edges and the permittivity, and pydefect 0.10.1 for the correction"}, "notes": ["Charges from +1 to −1 were calculated, in a supercell of 60 atoms whose images lie 10.3 Å apart. There, at one mean-value k-point, away from Γ, VASP relaxed eleven defect structures with PBEsol, and then, with r²SCAN, the best at each charge that the defect held. A relaxation stops, often at its first step in the second functional, once it is predicted to gain under 4 meV more in the first or 8 meV in the second, and that gain is counted. One that runs out of steps may have up to 50 meV left. The size correction (after Kumagai and Oba) uses a static permittivity of 5.3 to 14.3 by axis. Of two sites it is on the one that is lowest at a charge of +1, by 0.24 eV in PBEsol. Its other charges were started only there, and on another site its levels may differ.", "The remaining notes are on the crystal's structure and ground state.", "Where empty 5f levels set the gap, that in r²SCAN can be far narrower than a hybrid functional's, and we haven't tested it against measurement.", "With spin–orbit coupling a gap in r²SCAN is usually too narrow, so it needn't be nearer the real one than the gap without."], "caution": "Some of these results are doubtful; see the notes after them.", "structure": {"cell": {"a": 5.792, "b": 8.471, "c": 8.79}, "sites": [["U", "4c", 0.0665, 0.25, 0.0699], ["O", "4c", 0.2999, 0.25, 0.9449], ["O", "4c", 0.3334, 0.25, 0.2908], ["Cl", "8d", 0.1824, 0.558, 0.1256]], "relaxed_in": "r²SCAN", "starting_structure": "a measured one from the Crystallography Open Database"}, "values": {"host_band_gap_eV": 3.43, "stable_charges": [1, 0], "further_charges_may_be_stable": true, "transition_levels": [{"charges": "+1/0", "above_valence_band_eV": 1.33, "below_conduction_band_eV": 2.1}], "formation_energy_with_fermi_level_at_valence_band_top_eV": {"+1": -1.21, "0": 0.12}, "formation_energy_with_fermi_level_in_mid_gap_eV": 0.12, "growth_for_these_energies": {"chemical_potentials_from_elements_at_0_K_eV": {"F": -2.97, "O": -1.63}, "in_equilibrium_with": ["solid U₂O₃Cl₄ from our own calculations", "solid UO₂Cl (structure by analogy)", "solid U₃O₇F (structure by analogy)"]}, "unpaired_electrons": {"+1": 0, "0": 1}, "capture_of_a_carrier": {"charge_before": 1, "captures": "electron", "zero_phonon_line_eV": 2.1, "relaxation_energy_eV": 0.6, "mean_phonon_energy_meV": 61, "huang_rhys_factor": 9.8, "classical_barrier_to_nonradiative_capture_eV": 0.94, "emission_peak_if_radiative_eV": 1.5, "emission_width_at_300_K_eV": 0.5}}, "ground_state": {"method": "r²SCAN", "program": "our DFT code", "energy_above_hull_meV_per_atom": 0, "magnetic_order": "none"}, "notes_on_the_results": {"notes": ["Aligned by the mean electrostatic potential, HSE06's valence-band top lies 0.46 eV below r²SCAN's, and its conduction-band bottom 0.84 eV above r²SCAN's, whose gap is 2.14 eV with the supercell's settings. These values leave out spin–orbit coupling, which narrows the ground state's gap by 0.34 eV. Unless it is said below, a deep level stays put while those edges move, so its depth changes by that edge's shift.", "At a charge of +1, it has 1 U at 1.95 Å, where O had 1 U at 1.74 Å. At a charge of 0, with one unpaired electron and 89% of the atoms' spin on one U, it has 1 U at 1.98 Å, where O had 1 U at 1.74 Å. At a charge of −1, it has 1 U at 1.97 Å, where O had 1 U at 1.74 Å.", "By these energies the crystal can't form from Cl₂ and O₂ at 1000 K and 1 bar (−1.20 eV for Cl and −1.10 eV for O), so the growth that needs the least of those gases is taken, whether or not it is the best.", "At a charge of +1 the defect can capture an electron from the conduction-band bottom, which frees 2.10 eV. The atoms then move, by 2.6 amu^½ Å in mass-weighted distance, and give 0.60 eV to phonons, so the emission peaks at 1.50 eV. Of that relaxation, 0.22 eV is the correction for the cell's size, mostly for the ions' polarisation beyond it. The motion and its forces are only those within the cell. By the forces that set off that motion, the phonons' mean energy is 61 meV, and so the Huang–Rhys factor is 9.8. That makes the band 0.45 eV wide at half its height in the cold, and 0.50 eV at 300 K. The two states' parabolas cross 0.94 eV up, which is the classical barrier to capture without light. Any error in HSE06's gap passes into these energies. Stiff modes rule the phonons' mean energy, so the Huang–Rhys factor is a lower bound. The electron is taken from its band's edge, though by this method it first traps itself in this crystal, by 0.50 eV, which would lower the zero-phonon line by as much. In our tests in GaN, this method's emission peaks were 0.15 to 0.9 eV too low.", "Much of the conduction-band bottom lies on U, whose 5f levels r²SCAN misplaces, so the defect's levels are less sure than usual.", "At a charge of −1, but for the move of the conduction-band bottom to HSE06's, electrons are bound hardly more deeply than in the perfect crystal, if at all, and may lie on the host. So that charge isn't counted. Whether a charge more negative than 0 is stable isn't known, since that turns on an energy that this method can't give.", "These numbers aren't settled, and are only for information. With the Fermi level at the valence-band top, the formation energy came out at 3.36 eV at a charge of −1. Counted from the valence-band top, the runs put the level (0/−1) at 3.24 eV.", "With the Fermi level less than 1.21 eV above the valence-band top its energy is below zero, so it would form until it had pushed the Fermi level back.", "Only the nearest neighbours are listed, so longer bonds may be left out. HSE06 often makes so wide a gap too narrow, by a few tenths of an eV or, in the widest, by over 2 eV, so levels may lie further from one edge or both than is given, and one just inside the true gap may be missed. The edges' error also passes into the formation energies of charged states, and of those with a shallow or localised carrier."], "on_the_method": {"known_error": "Twenty donors' levels were 0.15 eV from measured ones on average, but the seven deeper than 0.1 eV were 0.4 off and the worst 1.4; formation energies were 0.5 eV off for Schottky and Frenkel pairs, nearly all in halides, and a like calculation of neutral oxygen vacancies was 0.8 eV off."}}, "run_times": {"this_property": ["Our DFT code, r²SCAN single point (20 atoms, 24 k-points): 41 s on 4 vCPUs (AMD EPYC).", "Our DFT code, HSE06 single point with band energies (20 atoms, 36 k-points, bands at 3 k-points): 5.5 min on 16 vCPUs (Intel Xeon).", "Our DFT code, r²SCAN single point with band energies (20 atoms, 54 k-points, bands at 4 k-points): 10 s on 4 vCPUs (AMD EPYC).", "Our DFT code, r²SCAN DFPT Γ-point phonons, permittivity and Born charges with their ground state (20 atoms, 54 k-points, 96-point k-mesh for the field's response in a reduced basis): 18 min on 16 vCPUs (Intel Xeon).", "pydefect, finite-size charge corrections, 12 runs: 2 to 3 s each on 4 vCPUs (AMD EPYC), summing to 26 s.", "Its runs, timed or not, include those on the perfect crystal, and any on an element, but not those behind its hull of competing phases."]}}